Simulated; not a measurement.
{"material": "amorphous Ga₃₁In₂₉Sn₂₁Zn₁₉ oxide", "nominal_atomic_percent": {"Ga": 12.35, "In": 11.55, "O": 60.16, "Sn": 8.37, "Zn": 7.57}, "how_its_cells_were_made": "The learned potential PET-MAD-S 1.6 cooled 6 melts of about 100 atoms (starting temperature 3400 to 4200 K) at 75 to 92 K/ps, with its pressure corrected to DFT's, to 45% of their starting temperature, and then to 300 K in a few ps. VASP, in r²SCAN+rVV10 without spin, then relaxed each glass's atoms and volume at 0 K. Springs kept the hot anions from pairing. So fast a quench leaves more disorder than a real glass has, and the composition may really crystallise or unmix.", "cell": "Number 4 of 6. One cell's values scatter about the glass's.", "atoms_in_the_cell": {"Ga": 13, "In": 11, "O": 61, "Sn": 9, "Zn": 7}, "structure": {"method": "A learned potential's quench, last relaxed in r²SCAN+rVV10 by our DFT code.", "cubic_cell_side_angstrom": 10.868, "positions_angstrom": {"Ga": [[1.23, 6.95, 10.13], [1.71, 5.64, 7.18], [4.78, 0.06, 5.51], [5.41, 3.06, 4.47], [7.17, 2.7, 7.44], [9.82, 5.58, 0.68], [3.12, 1.27, 2.99], [7.2, 9.78, 4.39], [3.98, 8.68, 3.86], [7.79, 6.8, 5.96], [5.06, 10.7, 1.03], [9.47, 2.59, 0.51], [5.75, 7.62, 8.24]], "In": [[3.3, 6.7, 1.71], [3.18, 9.47, 9.92], [7.19, 1.7, 2.2], [9.1, 7.5, 3.32], [6.37, 7.83, 1.17], [1.44, 9.76, 1.85], [8.8, 7.9, 9.09], [1.61, 0.24, 6.43], [3.76, 2.4, 0.24], [5.62, 10.71, 8.54], [9.25, 4.62, 8.19]], "O": [[7.26, 1.1, 8.28], [5.13, 3.64, 10.1], [1.32, 0.67, 3.15], [3.21, 5.01, 0.43], [6.94, 10.85, 1.03], [7.04, 3.2, 3.63], [1.81, 5.64, 2.73], [5.37, 9.87, 3.97], [9.34, 1.22, 1.73], [7.21, 4.14, 8.57], [7.01, 8.94, 8.48], [1.86, 9.71, 8.1], [5.07, 1.65, 1.75], [10.13, 6.96, 1.71], [10.63, 7.42, 4.62], [9.47, 10.71, 10.24], [4.28, 1.6, 4.47], [7.69, 3.13, 0.65], [2.94, 3.09, 8.88], [6.52, 10.53, 6.11], [4.35, 8.83, 8.19], [4.36, 0.49, 10.17], [9.85, 3.01, 9.64], [4.97, 9.0, 0.21], [3.55, 7.3, 5.14], [1.61, 5.0, 5.41], [3.48, 10.51, 2.09], [2.84, 2.95, 2.26], [6.65, 5.73, 1.29], [8.67, 5.68, 10.1], [1.54, 2.57, 0.08], [0.55, 1.08, 8.17], [4.88, 4.76, 4.14], [8.14, 0.45, 3.88], [8.91, 6.56, 7.4], [1.35, 7.36, 6.55], [8.65, 3.36, 6.55], [2.44, 6.37, 8.82], [2.26, 8.26, 3.13], [3.16, 9.95, 5.42], [4.92, 7.42, 2.7], [1.48, 10.43, 10.73], [10.23, 9.71, 2.45], [9.68, 9.48, 7.71], [3.7, 4.85, 7.21], [0.62, 5.34, 10.71], [8.26, 8.47, 5.27], [10.81, 8.09, 9.62], [2.34, 7.93, 0.33], [4.2, 0.81, 7.25], [5.5, 6.3, 9.55], [8.11, 8.31, 0.13], [8.01, 5.77, 4.38], [10.75, 10.57, 5.38], [10.24, 2.63, 4.22], [7.61, 8.8, 2.67], [6.07, 6.77, 6.63], [0.49, 4.39, 7.88], [2.08, 2.27, 6.1], [10.27, 3.94, 1.58], [5.64, 3.01, 6.36]], "Sn": [[1.46, 4.15, 1.41], [0.17, 10.16, 9.18], [0.88, 2.79, 9.07], [1.6, 6.78, 4.46], [10.2, 0.66, 3.66], [3.74, 2.75, 7.05], [3.88, 5.07, 9.36], [6.87, 4.64, 10.47], [8.75, 9.98, 1.06]], "Zn": [[0.83, 3.33, 5.09], [6.47, 5.28, 3.14], [10.34, 8.69, 6.04], [4.66, 5.82, 5.7], [8.65, 3.7, 4.66], [8.11, 10.46, 7.29], [2.93, 8.48, 6.84]]}}, "density": {"method": "The volume that VASP's r²SCAN+rVV10 gave after the learned potential's quench.", "known_error": "It was 4% from the measured density (root mean square) in 45 oxide glasses and dense films.", "g_per_cm3": 6.04}, "thermal_conductivity": {"method": "Calculated by the harmonic theory of Allen and Feldman, in r²SCAN+rVV10 without spin, by our plane-wave PAW DFT code. That relaxed the cell's atoms again at its volume, to 0.003 eV/Å, and found its force constants by perturbation theory, at 500 eV and Γ. They were interpolated to 4×4×4 wavevectors, with the long-ranged forces of the Born charges. A mode's diffusivity sums its couplings to the others by the heat flux, and we gave that sum's delta function a Gaussian's standard deviation of 1 meV, which is four spacings of the lower half of the modes. The modes have Bose–Einstein statistics, and the structure is frozen at every temperature. Anharmonicity, the long free paths of sound waves, any electrons' heat and a film's interfaces are left out.", "known_error": "It usually reads low, and it failed its check on films. For about 55 bulk oxide glasses at room temperature, it gave a median 0.8 of the measured value, and 0.65 to 1.1 for eight in ten. About a quarter of those were measured as diffusivities, which we multiplied by our own heat capacities. For 19 oxide and nitride films the median was 0.8 too, but that range was 0.5 to 1.6, and it predicted the changes between one laboratory's films no better than assuming none. In–Zn and In–Ga–Zn oxides read 0.45 to 0.75, and no oxide of Hf or Zr could be checked. Other temperatures are nearly unchecked, and the cold values can be much lower still, as Si₃N₄'s was at 100 K.", "at_300_k_w_per_m_k": 0.747, "along_x_y_and_z_at_300_k_w_per_m_k": [0.8, 0.699, 0.741], "by_temperature_w_per_m_k": {"100 K": 0.425, "150 K": 0.554, "200 K": 0.642, "250 K": 0.704, "300 K": 0.747, "400 K": 0.8, "500 K": 0.829, "600 K": 0.846}}, "dielectric_response": {"method": "Perturbation theory in r²SCAN+rVV10 by our DFT code, on a shifted 2×2×2 mesh, with the ions' part from the harmonic modes at Γ. One soft mode can dominate that part in a cell.", "known_error": "These weren't themselves checked against measurements. In 356 oxide cells both constants were a median 2% above those of a method in VASP, whose static constant erred by about 25% against measured oxides. That one was 1.6 to 1.8 times too high for five of nine films with much La or Zr, and only 0.4 to 0.6 of the four highest measured constants, those of Nb₂O₅, SrTa₂O₆, LaLuO₃ and a bismuth borate.", "electronic_dielectric_constant": 4.04, "static_dielectric_constant": 13.0, "mean_born_charges_e": {"Ga": 2.9, "In": 3.27, "O": -2.05, "Sn": 3.98, "Zn": 2.18}}, "run_times": ["r²SCAN+rVV10 relaxation, perturbation theory with a field and Allen–Feldman sums in our DFT code (101 atoms): 596 s on 16 vCPUs (AMD EPYC)."]}